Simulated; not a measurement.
{"material": "Pnma Ir₃Si₄(100) on I4/mmm TaNi₂(110)", "family": "joints between two conductors", "design": {"substrate": "TaNi2", "film": "Ir3Si4", "fit": 1}, "method": "One abrupt interface between two stoichiometric slabs in vacuum, at 0 K, with the film strained to the substrate. Indices are on the axes of each space group's standard setting. Each crystal was relaxed beforehand in r²SCAN+rVV10 in VASP. The learned potential PET-MAD ranked its faces and endings, and with D3 chose the arrangement, and but for magnetic metals and some other magnets set the film's thinning and inner displacements and each slab's far face, which DFT holds as they are. r²SCAN+rVV10 in our DFT code (PAW, 480 eV, dipole correction) relaxed up to 6 Å on each side of the interface, and the same atoms of each slab alone, for up to three pairs of endings. The values are those of the pair with the highest work of separation less the cost of its two cuts, which is the potential's less what the bare slabs gain in DFT.", "check_against_measurements": {"summary": "The works were compared with published values for 30 pairs. The 6 pairs of solid elements, whose values rest on estimated surface energies, were 0.27 J/m² off (root mean square), but the 24 of a metal on a carbide, nitride or boride, mostly measured as liquid drops and then raised by 28% (the median by which the solid metals' calculated surface energies exceed their liquids' measured surface tensions), were 1.3 J/m² too high on average, and their differences hardly beat predicting none (1.15 against 1.26 J/m²). The work functions of 41 faces, nearly all of elements, were 0.31 eV off, and 0.11 eV too low on average. Works between other compounds, and the distance, are unchecked. About a fifth of the library was added after this comparison: most of its magnets, ordered alloys and semimetals, every crystal of over 24 atoms, and those with Pr, Nd or a noble gas.", "properties": {"work of separation": {"bar": "missed, with an error in a change of 1.18 J/m², against a bar of 0.45 and 1.44 for predicting no change", "least_change_taken_as_resolved": "1.45 J/m²"}, "contact potential": {"bar": "missed, with an error in a change of 0.41 eV, against a bar of 0.30 and 0.82 for predicting no change", "least_change_taken_as_resolved": "0.45 eV"}}}, "warnings": ["Only those faces of Ir₃Si₄ that have small cells were tried, so it may have one of lower energy.", "Nothing tests how far the two crystals would react in time, or whether this interface could be grown. Other faces, endings or oxygen contents can give very different values."], "substrate": {"formula": "TaNi2", "space_group": "I4/mmm", "lattice_lengths_A": [3.135, 3.135, 7.807], "face": "(110)", "cells_in_the_ending": 1, "outer_planes_before_relaxing": "TaNi₂, TaNi₂ at 2.2 Å", "on_the_relaxed_bare_face": "each element's outermost atom lies at a depth of 0.0 Å for Ta and 0.1 Å for Ni", "bare_work_function_eV": 4.9}, "film": {"formula": "Ir3Si4", "space_group": "Pnma", "lattice_lengths_A": [18.859, 3.691, 5.79], "face": "(100)", "cells_in_the_ending": 1, "outer_planes_before_relaxing": "Si, Ir₂ at 1.0 Å, Si at 1.6 Å, Si at 2.6 Å", "on_the_relaxed_bare_face": "each element's outermost atom lies at a depth of 0.0 Å for Si and 0.8 Å for Ir", "note": "The lattice lengths are the unstrained crystal's, and the bare levels the strained film's.", "bare_work_function_eV": 4.91}, "fit": "4 cells of Ir₃Si₄(100) on 5 of TaNi₂(110), with [010] along [3-3-1], in 86.5 Å² and 202 atoms; the film is strained by +4.5% and −3.2% in the plane and −0.5% along its normal", "values": {"work_of_separation_J_per_m2": 4.31, "shortest_distance_across_A": 2.16, "contact_potential_eV": 0.02}, "standard_errors": {}, "definitions": {"work_of_separation_J_per_m2": "The energy to part the interface into two relaxed slabs, with the film still strained.", "shortest_distance_across_A": "The shortest distance between an atom of the substrate and one of the film.", "contact_potential_eV": "The film's work function less the substrate's, on the bare faces that join."}, "search": ["the learned potential PET-MAD, with D3's dispersion, relaxed 30 placings of 3 pairs of endings, and has a work of separation of 4.76 J/m² for this one", "TaNi₂ ends, before relaxing and in one cell of its face, in TaNi₂, TaNi₂ at 2.2 Å", "Ir₃Si₄ ends, before relaxing and in one cell of its face, in Si, Ir₂ at 1.0 Å, Si at 1.6 Å, Si at 2.6 Å"], "other_endings": ["in the same DFT with Ir₃Si₄ ending in Si, Si at 1.0 Å, Ir₂ at 1.6 Å, Si at 2.6 Å, which ranks 0.51 J/m² behind: contact potential −0.29 eV and work of separation 3.84 J/m², with a bare work function of 4.61 eV for Ir₃Si₄ and Si–Ni nearest across (its joined cell's furthest atom, of Ni, moved 0.41 Å)", "in the same DFT with Ir₃Si₄ ending in Si, Ir at 0.3 Å, Ir at 1.5 Å, Si at 1.9 Å, which ranks 0.79 J/m² behind: contact potential −0.12 eV and work of separation 3.57 J/m², with a bare work function of 4.78 eV for Ir₃Si₄ and Si–Ni nearest across (its joined cell's furthest atom, of Si, moved 1.08 Å)"], "bonding": "shortest distance across 2.16 Å (Si–Ni, the film's atom first); contacts within 1.17 times their covalent radii and 0.7 Å of both atoms' shortest: Si–Ni 9.2 per nm² at 2.16–2.43 Å, Ir–Ni 9.2 per nm² at 2.61–2.88 Å, Si–Ta 9.2 per nm² at 2.68–2.86 Å, Ir–Ta 13.9 per nm² at 2.69–3.30 Å", "structure": {"cell_A": [[-6.65, -3.903, 0.0], [8.867, -7.807, 0.0], [0.0, 0.0, 43.2]], "symbols": "Ta Ni Ni Ta Ni Ni Ta Ni Ni Ta Ni Ni Ta Ni Ni Ta Ni Ni Ta Ni Ni Ta Ni Ni Ta Ni Ni Ta Ni Ni Ta Ni Ni Ta Ni Ni Ta Ni Ni Ta Ni Ni Ta Ni Ni Ta Ni Ni Ta Ni Ni Ta Ni Ni Ta Ni Ni Ta Ni Ni Ta Ni Ni Ta Ni Ni Ta Ni Ni Ta Ni Ni Ta Ni Ni Ta Ni Ni Ta Ni Ni Ta Ni Ni Ta Ni Ni Ta Ni Ni Si Ir Ir Si Si Si Ir Ir Si Si Si Ir Ir Si Si Ir Ir Si Si Si Ir Ir Si Si Si Ir Ir Si Si Ir Ir Si Si Si Ir Ir Si Si Si Ir Ir Si Si Ir Ir Si Si Si Ir Ir Si Si Si Ir Ir Si Si Ir Ir Si Si Si Ir Ir Si Si Si Ir Ir Si Si Ir Ir Si Si Si Ir Ir Si Si Si Ir Ir Si Si Ir Ir Si Si Si Ir Ir Si Si Si Ir Ir Si Si Ir Ir Si Si Si Ir Ir Si Si Si Ir Ir Si", "substrate_atoms": 90, "positions_from_the_learned_potential_A": [[2.21, -7.81, 6.52], [2.22, -5.18, 6.58], [-0.0, -6.53, 6.58], [-0.01, -7.81, 8.71], [-0.01, -5.18, 8.68], [2.2, -6.53, 8.69], [2.22, -7.81, 10.91], [2.22, -5.2, 10.91], [-0.0, -6.51, 10.91], [0.07, -7.83, 13.13], [0.1, -5.22, 13.12], [2.31, -6.53, 13.11], [2.19, -7.82, 15.36], [2.1, -5.2, 15.26], [-0.07, -6.54, 15.33], [0.26, -7.82, 17.82], [0.2, -5.21, 17.33], [2.5, -6.45, 17.44], [-0.0, -3.9, 6.52], [-0.0, -1.28, 6.58], [-2.22, -2.63, 6.58], [-2.22, -3.9, 8.71], [6.64, -9.09, 8.68], [-0.01, -2.62, 8.69], [-0.0, -3.9, 10.91], [0.0, -1.3, 10.91], [-2.22, -2.6, 10.91], [-2.16, -3.89, 13.09], [-2.11, -1.29, 13.12], [0.1, -2.58, 13.11], [-0.04, -3.88, 15.26], [-0.1, -1.28, 15.36], [-2.33, -2.61, 15.31], [-1.94, -3.9, 17.65], [-1.84, -1.35, 17.35], [0.37, -2.62, 17.43], [6.65, -7.81, 6.52], [-0.0, -9.09, 6.58], [4.43, -6.53, 6.58], [4.43, -7.81, 8.71], [4.42, -5.18, 8.68], [6.64, -6.53, 8.69], [6.65, -7.81, 10.91], [0.0, -9.11, 10.91], [4.43, -6.51, 10.91], [4.48, -7.81, 13.14], [4.52, -5.22, 13.09], [6.73, -6.5, 13.15], [6.63, -7.77, 15.34], [-0.05, -9.09, 15.48], [4.32, -6.5, 15.37], [4.65, -7.72, 17.7], [4.72, -5.16, 17.42], [6.95, -6.5, 17.6], [4.43, -3.9, 6.52], [-2.22, -5.18, 6.58], [2.22, -2.63, 6.58], [2.21, -3.9, 8.71], [-4.45, -5.18, 8.68], [-2.23, -6.53, 8.69], [-2.22, -7.81, 10.91], [-2.22, -5.2, 10.91], [2.22, -2.6, 10.91], [2.27, -3.91, 13.09], [-4.33, -5.2, 13.08], [-2.11, -6.5, 13.08], [-2.2, -7.82, 15.23], [-2.3, -5.18, 15.29], [2.1, -2.6, 15.27], [2.44, -3.89, 17.4], [-4.09, -5.24, 17.37], [-1.87, -6.47, 17.29], [-4.44, -3.9, 6.52], [4.43, -9.09, 6.58], [2.22, -10.43, 6.58], [8.86, -7.81, 8.71], [2.2, -9.09, 8.68], [-4.45, -2.62, 8.69], [-4.43, -3.9, 10.91], [4.43, -9.11, 10.91], [2.22, -10.41, 10.91], [-6.6, -3.89, 13.14], [2.31, -9.12, 13.16], [-4.33, -2.59, 13.12], [-4.45, -3.93, 15.27], [4.36, -9.07, 15.37], [2.17, -10.43, 15.47], [-6.33, -3.95, 17.68], [2.49, -9.08, 17.6], [-4.06, -2.62, 17.35], [-1.98, -3.8, 36.68], [-4.19, -3.82, 35.82], [5.3, -8.81, 35.91], [-3.04, -5.86, 35.49], [-2.68, -2.59, 34.32], [-1.19, -5.22, 33.61], [-3.61, -4.91, 33.25], [-3.01, -2.01, 32.06], [3.42, -9.46, 31.73], [-3.94, -4.29, 30.95], [5.28, -8.84, 29.96], [-3.07, -5.88, 29.38], [-2.48, -3.0, 29.35], [-4.73, -2.96, 28.38], [-1.68, -4.42, 27.56], [-2.76, -6.41, 26.58], [-2.78, -2.46, 26.55], [-3.86, -4.45, 25.98], [5.2, -8.68, 24.98], [-2.38, -3.16, 24.24], [-3.28, -5.45, 23.83], [5.55, -9.35, 22.76], [-4.23, -3.76, 22.32], [-2.95, -5.91, 21.48], [-2.78, -2.42, 20.57], [-3.87, -4.33, 19.83], [4.91, -8.14, 20.35], [3.87, -9.97, 19.29], [4.12, -6.73, 36.68], [1.91, -6.75, 35.82], [2.53, -3.94, 35.91], [3.06, -8.79, 35.49], [3.41, -5.52, 34.32], [4.9, -8.15, 33.61], [2.49, -7.84, 33.25], [3.09, -4.94, 32.06], [0.65, -4.58, 31.73], [2.15, -7.21, 30.95], [2.51, -3.96, 29.96], [3.03, -8.8, 29.38], [3.61, -5.92, 29.35], [1.37, -5.88, 28.38], [4.42, -7.35, 27.56], [3.34, -9.34, 26.58], [3.31, -5.38, 26.55], [2.24, -7.37, 25.98], [2.43, -3.8, 24.98], [3.71, -6.07, 24.23], [2.8, -8.38, 23.9], [2.77, -4.45, 22.69], [1.87, -6.69, 22.35], [3.05, -8.98, 21.65], [3.36, -5.42, 20.57], [2.28, -7.4, 19.93], [2.19, -3.34, 20.05], [1.21, -5.39, 19.25], [1.35, -1.85, 36.68], [-0.86, -1.87, 35.82], [1.98, -10.77, 35.91], [0.29, -3.91, 35.49], [0.64, -0.64, 34.32], [2.13, -3.27, 33.61], [-0.28, -2.96, 33.25], [-6.33, -3.96, 32.06], [6.74, -7.51, 31.73], [-0.62, -2.34, 30.95], [1.95, -10.79, 29.96], [0.26, -3.92, 29.38], [0.84, -1.04, 29.35], [-1.41, -1.0, 28.38], [1.64, -2.47, 27.56], [0.57, -4.46, 26.58], [0.54, -0.51, 26.55], [-0.54, -2.49, 25.98], [1.87, -10.63, 24.98], [0.94, -1.19, 24.21], [0.05, -3.5, 23.84], [2.22, -11.26, 22.66], [-0.92, -1.82, 22.33], [0.29, -4.02, 21.5], [0.57, -0.52, 20.51], [-0.6, -2.42, 19.86], [1.64, -10.18, 20.0], [7.0, -8.14, 19.29], [0.79, -8.68, 36.68], [5.24, -4.79, 35.82], [-0.79, -5.89, 35.91], [6.38, -6.84, 35.49], [0.09, -7.47, 34.32], [1.58, -10.1, 33.61], [5.81, -5.89, 33.25], [-0.24, -6.89, 32.06], [-2.68, -6.53, 31.73], [5.48, -5.26, 30.95], [-0.82, -5.91, 29.96], [6.35, -6.85, 29.38], [0.29, -7.87, 29.35], [-1.96, -7.84, 28.38], [1.09, -9.3, 27.56], [6.66, -7.39, 26.58], [-0.01, -7.34, 26.55], [5.56, -5.42, 25.98], [-0.9, -5.75, 24.98], [0.37, -8.0, 24.23], [6.16, -6.41, 23.9], [-0.56, -6.37, 22.64], [5.18, -4.75, 22.36], [6.54, -6.93, 21.65], [0.04, -7.39, 20.57], [5.6, -5.46, 19.94], [-1.1, -5.37, 19.86], [-2.23, -7.42, 19.22]], "relaxed_positions_A": [[2.21, -7.81, 6.52], [2.22, -5.18, 6.58], [-0.0, -6.53, 6.58], [-0.01, -7.81, 8.71], [-0.01, -5.18, 8.68], [2.2, -6.53, 8.69], [2.22, -7.81, 10.91], [2.22, -5.2, 10.91], [0.0, -6.51, 10.91], [0.05, -7.82, 13.14], [0.04, -5.22, 13.12], [2.27, -6.52, 13.12], [2.24, -7.82, 15.36], [2.2, -5.2, 15.27], [0.02, -6.55, 15.34], [0.23, -7.83, 17.78], [0.13, -5.21, 17.35], [2.45, -6.44, 17.45], [-0.0, -3.9, 6.52], [-0.0, -1.28, 6.58], [-2.22, -2.63, 6.58], [-2.22, -3.9, 8.71], [6.64, -9.09, 8.68], [-0.01, -2.62, 8.69], [0.0, -3.9, 10.91], [0.0, -1.3, 10.91], [-2.22, -2.6, 10.91], [-2.19, -3.89, 13.11], [-2.16, -1.29, 13.13], [0.06, -2.58, 13.11], [0.0, -3.87, 15.28], [-0.03, -1.28, 15.39], [-2.28, -2.61, 15.33], [-1.95, -3.9, 17.65], [-1.85, -1.36, 17.35], [0.34, -2.61, 17.44], [6.65, -7.81, 6.52], [-0.0, -9.09, 6.58], [4.43, -6.53, 6.58], [4.43, -7.81, 8.71], [4.42, -5.18, 8.68], [6.64, -6.53, 8.69], [6.65, -7.81, 10.91], [0.0, -9.11, 10.91], [4.43, -6.51, 10.91], [4.47, -7.81, 13.15], [4.48, -5.22, 13.1], [6.69, -6.49, 13.17], [6.67, -7.77, 15.37], [0.02, -9.1, 15.5], [4.39, -6.5, 15.38], [4.61, -7.69, 17.74], [4.67, -5.16, 17.45], [6.92, -6.5, 17.63], [4.43, -3.9, 6.52], [-2.22, -5.18, 6.58], [2.22, -2.63, 6.58], [2.21, -3.9, 8.71], [-4.45, -5.18, 8.68], [-2.23, -6.53, 8.69], [-2.22, -7.81, 10.91], [-2.22, -5.2, 10.91], [2.22, -2.6, 10.91], [2.25, -3.91, 13.1], [-4.39, -5.2, 13.09], [-2.17, -6.5, 13.1], [-2.16, -7.81, 15.27], [-2.22, -5.17, 15.33], [2.19, -2.6, 15.27], [2.4, -3.87, 17.45], [-4.13, -5.25, 17.39], [-1.9, -6.46, 17.32], [-4.44, -3.9, 6.52], [4.43, -9.09, 6.58], [2.22, -10.43, 6.58], [8.86, -7.81, 8.71], [2.2, -9.09, 8.68], [-4.45, -2.62, 8.69], [-4.43, -3.9, 10.91], [4.43, -9.11, 10.91], [2.22, -10.41, 10.91], [-6.63, -3.89, 13.15], [2.26, -9.13, 13.18], [-4.38, -2.58, 13.14], [-4.41, -3.92, 15.3], [4.44, -9.05, 15.43], [2.24, -10.44, 15.53], [-6.33, -3.98, 17.73], [2.44, -9.08, 17.62], [-4.07, -2.61, 17.37], [-1.98, -3.86, 36.72], [-4.19, -3.88, 35.86], [5.3, -8.88, 35.95], [-3.04, -5.92, 35.54], [-2.68, -2.66, 34.36], [-1.19, -5.28, 33.65], [-3.61, -4.97, 33.29], [-3.01, -2.07, 32.1], [3.42, -9.52, 31.77], [-3.94, -4.35, 30.99], [5.28, -8.9, 30.0], [-3.07, -5.94, 29.43], [-2.48, -3.06, 29.4], [-4.73, -3.02, 28.42], [-1.68, -4.48, 27.6], [-2.76, -6.47, 26.62], [-2.79, -2.52, 26.59], [-3.86, -4.51, 26.02], [5.2, -8.74, 25.03], [-2.4, -3.18, 24.26], [-3.29, -5.47, 23.87], [5.54, -9.37, 22.79], [-4.24, -3.78, 22.36], [-3.01, -5.91, 21.5], [-2.81, -2.42, 20.55], [-3.91, -4.33, 19.82], [4.9, -8.17, 20.37], [3.82, -9.96, 19.29], [4.12, -6.79, 36.72], [1.91, -6.81, 35.86], [2.53, -4.0, 35.95], [3.05, -8.85, 35.54], [3.41, -5.58, 34.36], [4.9, -8.21, 33.65], [2.49, -7.9, 33.29], [3.09, -5.0, 32.1], [0.65, -4.64, 31.77], [2.15, -7.28, 30.99], [2.51, -4.02, 30.0], [3.03, -8.86, 29.43], [3.61, -5.98, 29.4], [1.36, -5.94, 28.42], [4.41, -7.41, 27.6], [3.34, -9.4, 26.62], [3.31, -5.45, 26.59], [2.23, -7.43, 26.02], [2.43, -3.86, 25.03], [3.69, -6.1, 24.26], [2.78, -8.41, 23.93], [2.77, -4.5, 22.74], [1.85, -6.72, 22.38], [3.03, -8.96, 21.67], [3.34, -5.46, 20.55], [2.24, -7.42, 19.93], [2.19, -3.41, 20.09], [1.16, -5.42, 19.24], [1.35, -1.91, 36.72], [-0.86, -1.93, 35.86], [1.98, -10.83, 35.95], [0.28, -3.97, 35.54], [0.64, -0.7, 34.36], [2.13, -3.33, 33.65], [-0.28, -3.02, 33.29], [-6.33, -4.03, 32.1], [6.74, -7.57, 31.77], [-0.62, -2.4, 30.99], [1.95, -10.85, 30.0], [0.25, -3.99, 29.43], [0.84, -1.1, 29.4], [-1.41, -1.07, 28.42], [1.64, -2.53, 27.6], [0.57, -4.52, 26.62], [0.54, -0.57, 26.59], [-0.54, -2.55, 26.02], [1.87, -10.69, 25.03], [0.93, -1.23, 24.23], [0.03, -3.53, 23.87], [2.2, -11.28, 22.71], [-0.94, -1.85, 22.37], [0.26, -4.01, 21.52], [0.53, -0.5, 20.53], [-0.61, -2.42, 19.87], [1.61, -10.19, 20.07], [6.97, -8.14, 19.28], [0.79, -8.74, 36.72], [5.23, -4.86, 35.86], [-0.79, -5.95, 35.95], [6.38, -6.9, 35.54], [0.09, -7.53, 34.36], [1.58, -10.16, 33.65], [5.81, -5.95, 33.29], [-0.24, -6.95, 32.1], [-2.68, -6.59, 31.77], [5.48, -5.32, 30.99], [-0.82, -5.97, 30.0], [6.35, -6.91, 29.43], [0.29, -7.94, 29.4], [-1.96, -7.9, 28.42], [1.09, -9.36, 27.6], [6.66, -7.45, 26.62], [-0.02, -7.4, 26.59], [5.56, -5.48, 26.02], [-0.9, -5.81, 25.03], [0.36, -8.04, 24.25], [6.14, -6.44, 23.94], [-0.57, -6.41, 22.69], [5.16, -4.77, 22.39], [6.48, -6.93, 21.67], [-0.0, -7.37, 20.56], [5.59, -5.46, 19.96], [-1.15, -5.36, 19.92], [-2.24, -7.43, 19.22]], "largest_force_eV_per_A": 0.048}, "run_times": ["structure search with the learned potential PET-MAD and D3 (202 atoms): 423 s on 16 vCPUs (AMD EPYC).", "r²SCAN+rVV10 relaxation of a slab in our DFT code, 7 runs (90 to 202 atoms): 81 to 814 s each on 16 vCPUs (AMD EPYC, Intel Xeon).", "r²SCAN+rVV10 single point of a slab in our DFT code, 3 runs (202 atoms): 423 to 851 s each on 60 vCPUs (Intel Xeon).", "r²SCAN+rVV10 single point of a slab in our DFT code, 4 runs (90 to 112 atoms): 63 to 199 s each on 16 vCPUs (AMD EPYC, Intel Xeon)."]}